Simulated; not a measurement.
{"formula": "Ca2O(SO4)", "space_group": "C2/m", "property": "elastic stiffness", "method": {"name": "r²SCAN, from the stresses under small strains with the atoms relaxed, at 0 K", "program": "dft", "known_error": "In our tests of r²SCAN on semiconductors and insulators without moments, the bulk modulus was typically 6% from the measured one (167 crystals), and the shear modulus 4%, mostly too high (57)."}, "notes": ["The remaining notes are on the crystal's structure and ground state.", "The gap in r²SCAN is typically 20 to 30% too narrow, by our tests."], "caution": "Some of these results are doubtful; see the notes after them.", "structure": {"cell": {"a": 12.158, "b": 5.533, "c": 6.926, "beta": 110.62}, "sites": [["Ca", "4i", 0.0076, 0, 0.7697], ["Ca", "4i", 0.3537, 0, 0.8845], ["S", "4i", 0.3147, 0, 0.3562], ["O", "4g", 0, 0.2495, 0], ["O", "4i", 0.1957, 0, 0.3654], ["O", "4i", 0.4019, 0, 0.5664], ["O", "8j", 0.1712, 0.2818, 0.7617]], "relaxed_in": "r²SCAN", "starting_structure": "a calculated one from the Open Quantum Materials Database"}, "values": {"bulk_modulus_GPa": null, "shear_modulus_GPa": null, "young_modulus_GPa": null, "poisson_ratio": null, "elastically_stable": null, "elastic_constants_GPa": null, "density_g_per_cm3": 2.93}, "ground_state": {"method": "r²SCAN", "program": "dft", "energy_above_hull_meV_per_atom": 99, "magnetic_order": "none"}, "notes_on_the_results": {"notes": ["A strain of about 1% moves atoms by up to 0.28 Å, too far for the stresses to be taken as linear in it, so there are no reliable elastic constants. The crystal is very soft along that motion, or unstable. Atoms of the site O4, counting that element's sites in the structure's order, move furthest, one of them roughly along [1−2−1], under the strain ε₂ = −1%, ε₄ = +1.5% (x along a and y in the plane of a and b).", "A linear fit to the stresses all the same gives, in GPa, C₁₁ = 102, C₁₂ = 51.7, C₁₃ = 32.6, C₂₂ = 100, C₂₃ = 18.1, C₃₃ = 74.0, C₄₄ = −93.9, C₅₅ = 17.3, C₆₆ = −51.7, C₁₅ = 11.6, C₂₅ = −11.6, C₃₅ = −1.2, C₄₆ = −87.7 (atoms relaxed under strains of about 1%, x along a and y in the plane of a and b). By those the crystal would be mechanically unstable, but such a fit can't show that it is. These numbers may be far off, and don't count as results."]}, "run_times": {"this_property": ["r²SCAN relaxation in a fixed cell for the elastic constants, 8 runs (16 atoms, 96 k-points): from 8 s (6 steps) to 27 s (8 steps) on 16 vCPUs (AMD EPYC), summing to 2.5 min."]}}